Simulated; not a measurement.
{"formula": "ScRuAl4", "space_group": "Pmma", "property": "orbital make-up of the electronic states", "method": {"name": "r²SCAN, with Löwdin's projections of the states", "program": "our DFT code", "known_error": "In our tests on 61 crystals, our DFT code and VASP agreed within 0.05 eV on a centre and 1 point on a share nine times in ten, but another choice of orbitals often changes a share by 10 to 60% of itself, and typically moves a centre by 0.1 eV, or by 0.3 for an early metal's d and 0.7 for a metal's p."}, "notes": ["Our DFT code projects the states on free atoms' orbitals, made orthogonal by Löwdin's method, and our own script averages over energy, so counts and shares are approximate.", "A shell's centre is the mean energy of the middle 80% of its filled states, over all its element's atoms, and its marks are the means around their 10% and 90% points. Its count includes its share of the bonds, so a formally empty shell has one too.", "Energies are from the Fermi level, and states are counted down to −12 eV, or −17 for Sc 3d and Al 3p. A shell may have gaps between its marks, so its centre is a mean and needn't be a level. Weight in a distant band can pull a mark far out, and the centre too.", "Densities of states are of both spins, and are converged to about 5%, except beside narrow peaks and in dips. Those at the Fermi level are averaged over about 0.1 eV, so beside a steep edge they take in its tail.", "The rest of the states lies in shells that aren't named, such as most elements' outer s, or in no orbital, as between the atoms. Most metals' empty p shells aren't projected on, so their neighbours' counts and shares take in part of that weight.", "The d shell of Sc is wide enough to take in part of the neighbours' states, so its weight in the filled states and at the Fermi level can be too high."], "values": {"filled_shells": {"Sc 3d": {"electrons_per_atom": 1.8, "centre_eV": -1.86, "lower_mark_eV": -4.8, "upper_mark_eV": -0.3}, "Ru 4d": {"electrons_per_atom": 7.8, "centre_eV": -2.63, "lower_mark_eV": -4.7, "upper_mark_eV": -0.9}, "Al 3p": {"electrons_per_atom": 2.2, "centre_eV": -3.44, "lower_mark_eV": -7.4, "upper_mark_eV": -0.6}}, "states_at_the_fermi_level_per_eV_per_atom": 0.31, "mean_states_per_eV_per_atom_in_ranges_from_the_fermi_level": {"−1.5 to 0 eV": 0.55, "−0.3 to 0 eV": 0.41, "0 to 0.3 eV": 0.24, "0 to 1.5 eV": 0.45}, "shares_at_the_fermi_level_percent": {"Al 3p": 45, "Sc 3d": 24, "Ru 4d": 23, "the rest": 8}, "states_at_the_fermi_level_per_eV_per_atom_of_its_element": {"Sc 3d": 0.44, "Ru 4d": 0.43, "Al 3p": 0.21}}, "structure": {"cell": {"a": 7.72, "b": 4.016, "c": 6.604}, "sites": [["Sc", "2e", 0.25, 0, 0.3817], ["Ru", "2e", 0.25, 0, 0.7937], ["Al", "2a", 0, 0, 0], ["Al", "2f", 0.25, 0.5, 0.05], ["Al", "4j", 0.0619, 0.5, 0.6886]], "relaxed_in": "r²SCAN", "starting_structure": "a calculated one from the Alexandria database"}, "ground_state": {"method": "r²SCAN", "program": "our DFT code", "energy_above_hull_meV_per_atom": 103, "magnetic_order": "none"}, "notes_on_the_results": {"notes": ["Within 1.5 eV of the Fermi level the density of states, per eV and atom and averaged over about 0.1 eV, is highest (1.00) at +1.30 eV. Within 1.5 eV of the Fermi level it is lowest (0.17) at +0.50 eV."]}, "run_times": {"this_property": ["Our DFT code, r²SCAN single point with density of states (12 atoms, 270 k-points, 1,440-point k-mesh for the density of states): 18 s on 16 vCPUs (AMD EPYC)."]}}